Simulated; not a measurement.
{"formula": "PdTe2", "space_group": "Pnma", "property": "optical response and colour of a metal", "method": {"name": "r²SCAN+rVV10", "program": "dft", "known_error": "In our tests on 21 metals, its reflectance near 633 nm missed the measured one by 4 percentage points in the median, but by 19 to 28 in copper, TiN and AuAl₂, and in an earlier test by 38 in VN."}, "notes": ["The spectrum is that of independent particles, without local fields or spin–orbit coupling. The free electrons' damping isn't calculated, but taken as 0.1 eV. The transitions between bands are smeared by 0.1 eV, and their lifetimes, which would smooth peaks and dips, are left out.", "A reflectance is a flat surface's at normal incidence, and the colour is that of its mirror reflection in daylight. They and ε are means over polarisations. The film is free-standing and has that mean ε, and the sunlight is AM1.5G. The sphere is far smaller than the wavelength, and a value for a range is a mean over photon energy.", "The lowest plasmon is taken as the first energy at which ε₁ rises through zero with an ε₂ under 2, or under 5 if that zero is sharp. The strongest peak of energy loss can lie far higher. Over 8 eV ε₁ often grazes zero, so the plasmon can be many eV wide, and another zero could have counted. Its energy hasn't been tested against measurement."], "values": {"unscreened_plasma_energy_of_free_electrons_eV": 3.85, "least_unscreened_plasma_energy_over_polarisations_eV": 3.58, "polarisation_of_plasmon_and_onset": "along a", "lowest_plasmon_eV": 17.46, "interband_onset_eV": null, "reflectance_percent": {"450 nm": 64, "550 nm": 67, "633 nm": 68, "650 nm": 68}, "permittivity_at_633_nm": {"ε1": -14, "ε2": 25}, "interband_ε2": {"0.5 eV": 81, "0.75 eV": 56, "1 eV": 51, "1.25 eV": 43, "1.5 eV": 37, "2 eV": 24, "3 eV": 9.5, "5 eV": 4.1}, "plasmonic_quality_−ε1/ε2_at_633_nm": 0.55, "colour_CIELAB": {"L*": 86, "a*": 0, "b*": 2, "C*": 3}, "sunlight_absorbed_by_an_opaque_piece_percent": 32, "daylight_through_a_10_nm_film_percent": 20, "width_of_hyperbolic_range_eV": 0.0, "absorption_of_a_small_sphere_in_water_um2_per_um3": {"400 to 700 nm": 16, "700 to 1350 nm": 3.6}, "mean_interband_ε2_from_800_to_2500_nm": 51}, "measured": ["Measured on PdTe2 (P-3m1): plasma energy 4.5 eV (in the basal plane, 10 K, infrared reflectivity).", "Measured on Te2Pd (P-3m1): plasma energy 4.5 eV (roughly, in the basal plane, at a low temperature, from the optical conductivity's spectral weight, on a single crystal)."], "structure": {"cell": {"a": 14.05, "b": 4.065, "c": 5.226}, "sites": [["Pd", "4c", 0.1285, 0.25, 0.0092], ["Te", "4c", 0.3072, 0.25, 0.7951], ["Te", "4c", 0.4511, 0.25, 0.2403]], "relaxed_in": "r²SCAN+rVV10", "starting_structure": "a calculated one from the Alexandria database"}, "ground_state": {"method": "r²SCAN+rVV10", "program": "dft", "energy_above_hull_meV_per_atom": 21, "magnetic_order": "none"}, "notes_on_the_results": {"notes": ["The free electrons' plasma energy is 3.85 eV (4.1 along a, 3.9 along b and 3.6 along c). The plasmon is given for light polarised along a, where the crystal conducts best. That polarisation's ε₁ first rises through zero at 4.82 eV, but with an ε₂ of 3.9 that is too damped to count as a plasmon. With such a loss a zero counts only if its width is under a fifth of its energy, and this one's width is 2.19 eV. The lowest zero that is sharp, or has little loss, is the plasmon at 17.46 eV.", "Up to 8 eV, the mean ε₂ of the transitions between bands has a local peak of 6.0 at 6.6 eV. For light polarised along a, the ε₂ of the transitions between bands is already over 1 at 0.3 eV, the lowest energy that is looked at, so no onset is given. A clear window, in which it stays under 1 just above the plasmon, is looked for only where the plasmon lies under 5 eV.", "At 633 nm, by axis, ε is −20 + 25i along a, −8.0 + 21i along b and −14 + 28i along c. Depending on the polarisation, it reflects 74% along a, 63% along b and 69% along c, a contrast of 11 points.", "Between 0.5 and 5 eV, a small sphere of it in water absorbs with its most prominent peak at 4.16 eV, where its cross-section for each volume is 94 μm² per μm³ and ε is −2.7 + 3.8i for the polarisation that absorbs most. The sphere's plasmon needs ε₁ near −3.5 and a small ε₂.", "From 4.62 eV to 6.66 eV, ε₁ is negative for one polarisation and positive for another. But to count as hyperbolic it has to be larger in size than ε₂ in both, and no such range is 0.05 eV wide. Within that stretch it comes nearest at 5.12 eV, where ε is 0.05 + 4.3i along a, 2.1 + 3.9i along b and −2.2 + 4.2i along c.", "The remaining notes are on the crystal's structure and ground state.", "The crystal lies 21 meV per atom above another structure of this formula, a measured one (COD 2004955) in space group P-3m1."]}, "run_times": {"this_property": ["r²SCAN+rVV10 single point with independent-particle optics (12 atoms, 192 k-points, 96-point k-mesh for the optics, 205 bands, k·p interpolation between the k-points): 51 s on 16 vCPUs (AMD EPYC)."]}}